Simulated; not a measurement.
{"formula": "Cd3Mn2Te5", "space_group": "I-4m2", "property": "magnetocrystalline anisotropy and orbital moments", "method": {"name": "r²SCAN with spin–orbit coupling, in the projected form, by second variation, without the spins' canting", "program": "dft", "known_error": "On insulators with first-row d³ or high-spin d⁵ ions in our tests, it missed the measured anisotropy by up to 0.35 meV per magnetic atom. On eight of those in the DFT code, second variation missed by up to 0.13 meV, which was half of that crystal's measured value, and gave the wrong sign for one with a tiny anisotropy. r²SCAN has no unique form for spins that can tilt. On 60 random magnets with small cells, in the DFT code but with older PAW data and coarser k-meshes, the spin–orbit part in its multicollinear form, which we trust less, differed from the projected form's by a median of 21%, and had the other sign for 6."}, "notes": ["The anisotropy is for 0 K, and includes the dipolar energy. We haven't tested the orbital moments against measurements.", "The remaining notes are on the crystal's structure and ground state.", "Without a U, the gap in r²SCAN+rVV10 of a compound with moments on an open d shell can be several times too narrow.", "With spin–orbit coupling a gap in r²SCAN+rVV10 is usually too narrow, so it needn't be nearer the real one than the gap without.", "r²SCAN+rVV10 can choose the wrong magnetic order, or give one to a crystal that really has none."], "caution": "Some of these results are doubtful; see the notes after them.", "values": {"anisotropy_constant_MJ_per_m3": -0.042, "anisotropy_energy_meV_per_magnetic_atom": -0.043, "easy_plane_at_right_angles_to": "c", "direction_is_clear_of_the_known_error": false, "orbital_moments_μB": {"spins along c": {"Mn": 0.026}, "spins along [110]": {"Mn": 0.025}}}, "structure": {"cell": {"a": 4.543, "c": 32.017}, "sites": [["Cd", "2a", 0, 0, 0], ["Cd", "4e", 0, 0, 0.1981], ["Mn", "4e", 0, 0, 0.401], ["Te", "2c", 0, 0.5, 0.25], ["Te", "4f", 0, 0.5, 0.0522], ["Te", "4f", 0, 0.5, 0.6459]], "relaxed_in": "r²SCAN+rVV10", "starting_structure": "a calculated one, made by putting other elements into a structure from the Materials Project or the Crystallography Open Database and relaxing it with the learned potential PET-OMat"}, "ground_state": {"method": "r²SCAN+rVV10", "program": "dft", "energy_above_hull_meV_per_atom": 12, "magnetic_order": "antiferromagnetic"}, "notes_on_the_results": {"notes": ["In the calculated order, spins are opposed in all of the Mn–Mn pairs at 4.54 Å and in all at 6.34 Å. The real crystal's pattern can be another.", "Spin–orbit coupling is added to the collinear state by second variation. In r²SCAN the spin moments within atomic spheres are Mn ±4.35 μB. Without spin–orbit coupling, and on a rough k-mesh, the gap is about 1.9 eV.", "The spins come out lying in the plane at right angles to c. Along c they cost 0.043 meV per magnetic atom more, so K = −0.042 MJ/m³. K is less than semilocal functionals usually miss by in an insulator, so which direction is easier isn't settled. The order has less symmetry than the crystal, and this is for the domain whose spins are reversed by the shortest step along [1 −1 1] and kept by that along [111].", "In meV per magnetic atom, the energy along [110] less that along c is made of −0.065 from spin–orbit coupling in second variation and +0.022 from the dipolar fields between the atoms (without a sample's shape). Half the change in each element's spin–orbit energy is Cd −0.006, Mn −0.016, Te −0.040. That splits what two elements cause together equally between them, and would add up to the first part if second order were exact.", "Orbital moments are means over a site's atoms, projected on orthogonalised (Löwdin) atomic orbitals, in second variation, and positive where parallel to the atom's spin.", "The dipolar part is summed over the spin density of the run without spin–orbit coupling. It leaves out each atom's field on itself, taking an atom to be all the points that lie nearest to it.", "In its projected form, r²SCAN sees the spin density only along the direction that is being tested, so a tilt of the spins away from that direction has no exchange field. Symmetry lets the spins cant when they lie along some of these directions. The projected form leaves out the energy of that canting, which can exceed the whole anisotropy, and reverse its sign. Second variation in the multicollinear form, which includes canting but can also give an ion a false anisotropy, above all one of spin ½, would make the whole energy along [110] less that along c −0.061 meV per magnetic atom, in place of −0.043.", "The finest k-mesh has 160 points, with a smearing of 0.05 eV. The directions are compared by their free energies at that smearing. The PAW data and the cutoff, of 528 eV, are the defaults of the DFT code.", "The remaining notes are on the crystal's structure and ground state.", "The ground state's band edges weren't searched for again with spin–orbit coupling, so its gap with that may be too wide."]}, "run_times": {"this_property": ["r²SCAN single point (20 atoms, 20 k-points, spin-polarised): 43 s on 8 vCPUs (Intel Xeon).", "NumPy and SciPy, dipolar sum over the spin density: 15 s on 8 vCPUs (Intel Xeon).", "r²SCAN single point with force-theorem magnetic anisotropy, continued from the converged state, 3 runs (20 atoms, 20 k-points, spin-polarised): from 1.8 min to 5.8 min (160-point k-mesh for the non-self-consistent bands) on 8 vCPUs (Intel Xeon), summing to 13 min.", "Together these used 1.9 vCPU-hours."]}}